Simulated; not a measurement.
{"series": "Mo(CH3C(O)CHC(CH2)O)* → Mo* + CH3C(O)CHC(CH2)O*, on the clean faces of conductors", "what_changes": "the face", "about": "These values are gathered from the members' own records, and the series may have further members that aren't given here. A pair of members is compared in the methods that have both. The methods disagree on it if two put it in opposite orders, each by more than any stated margin, and it's otherwise too close to tell if one is within that margin. Signs are counted likewise. A percentage is null where the mean size is within the margin. Agreement between methods doesn't show that they're right.", "quantities": [{"quantity": "the reaction's energy, in eV", "methods_and_checks": ["Plane-wave PAW DFT. rev-vdW-DF2 made the structures and vibrations, from starts that learned potentials proposed, and r²SCAN+rVV10, optB88-vdW and RPBE are single points on those structures. optB88-vdW is close kin to rev-vdW-DF2, so their agreement shows little, and RPBE has no dispersion, so it binds large fragments too weakly. A star marks what is adsorbed. Each fragment is alone in its cell on a clean face, where a film that grows is crowded and rough. Energies are electronic, with no zero-point energy unless they say so. Against 9 binding energies of H, O and small molecules on Ru, Rh and Ir, derived from measurements, the mean absolute error was 0.33 eV (29% of the mean size) in rev-vdW-DF2, 0.49 (43%) in r²SCAN+rVV10, 0.33 (29%) in optB88-vdW and 0.29 (25%) in RPBE. In rev-vdW-DF2, all of them were too strong. RPBE's error is mostly that of NH₃ and two alkanes, which it binds too weakly or not at all. In rev-vdW-DF2, 7 differences between them of over 0.2 eV (0.61 on average) were 25% off, and 100% had the right sign. So rev-vdW-DF2 missed our pass mark (0.2 eV and 25%, with differences under 50% off and 85% right in sign). Trends between faces are barely tested. No measured case had a halogen, a precursor or a large ligand, or was on Mo or a compound. In all 26 whole reactions that were checked against tabulated enthalpies (of metal halides, carbonyls and RuO₄), all four methods put the way from the gaseous precursor to the film too far uphill, by a mean 1.6 to 1.9 eV a molecule (47% to 57% of the mean size). Their spread doesn't show this error, and how it's shared among the steps is unknown."], "members": [{"member": "Mo(111)", "rev-vdW-DF2": 0.14, "r²SCAN+rVV10": 0.16, "optB88-vdW": 0.06, "RPBE": 0.0}, {"member": "Mo(321)", "rev-vdW-DF2": 0.03, "r²SCAN+rVV10": 0.07, "optB88-vdW": -0.06, "RPBE": -0.13}], "agreement": {"margin": 0.05, "all methods but RPBE": {"on_each_member's_sign": {"agree": 1, "disagree": 1}, "on_each_pair's_order": {"agree": 1, "disagree": 0}}, "all methods": {"on_each_member's_sign": {"agree": 0, "disagree": 1, "too_close_to_tell": 1}, "on_each_pair's_order": {"agree": 1, "disagree": 0}}, "r²SCAN+rVV10 against rev-vdW-DF2": {"on_each_member's_sign": {"agree": 1, "disagree": 0, "too_close_to_tell": 1}, "on_each_pair's_order": {"agree": 1, "disagree": 0}, "mean_difference": 0.03, "mean_absolute_difference_as_percent_of_the_mean_size": 35.3, "mean_absolute_difference_in_changes_between_members_as_percent_of_their_mean_size": 18.2}, "optB88-vdW against rev-vdW-DF2": {"on_each_member's_sign": {"agree": 1, "disagree": 0, "too_close_to_tell": 1}, "on_each_pair's_order": {"agree": 1, "disagree": 0}, "mean_difference": -0.085, "mean_absolute_difference_as_percent_of_the_mean_size": 100.0, "mean_absolute_difference_in_changes_between_members_as_percent_of_their_mean_size": 9.1}, "RPBE against rev-vdW-DF2": {"on_each_member's_sign": {"agree": 0, "disagree": 0, "too_close_to_tell": 2}, "on_each_pair's_order": {"agree": 1, "disagree": 0}, "mean_difference": -0.15, "mean_absolute_difference_as_percent_of_the_mean_size": 176.5, "mean_absolute_difference_in_changes_between_members_as_percent_of_their_mean_size": 18.2}}}, {"quantity": "the barrier, as the rise from the reactants to the highest of them, the top and the products, in eV", "methods_and_checks": ["Plane-wave PAW DFT. rev-vdW-DF2 made the structures and vibrations, from starts that learned potentials proposed, and r²SCAN+rVV10, optB88-vdW and RPBE are single points on those structures. optB88-vdW is close kin to rev-vdW-DF2, so their agreement shows little, and RPBE has no dispersion, so it binds large fragments too weakly. A star marks what is adsorbed. Each fragment is alone in its cell on a clean face, where a film that grows is crowded and rough. Energies are electronic, with no zero-point energy unless they say so. Against 15 barriers of small molecules on Ru, Rh, Ir and NiAl, derived from measurements (three are those of functionals that match molecular beams, one of them RPBE), the mean absolute error was 0.41 eV (46% of the mean size) in rev-vdW-DF2, 0.50 (55%) in r²SCAN+rVV10, 0.35 (39%) in optB88-vdW and 0.16 (18%) in RPBE. On average rev-vdW-DF2 put the 7 from the gas 0.56 eV (77%) too low, the 5 splittings on the surface 0.29 eV (31%) too low and the 3 recombinations 0.28 eV (22%) too high. In rev-vdW-DF2, 29 differences between them of over 0.2 eV (0.87 on average) were 58% off, and 86% had the right sign. So rev-vdW-DF2 missed our pass mark (0.2 eV and 25%, with differences under 50% off and 85% right in sign). RPBE met it. Trends between faces are barely tested. No measured case had a halogen, a precursor or a large ligand, or was on Mo or a silicide. In all 26 whole reactions that were checked against tabulated enthalpies (of metal halides, carbonyls and RuO₄), all four methods put the way from the gaseous precursor to the film too far uphill, by a mean 1.6 to 1.9 eV a molecule (47% to 57% of the mean size). Their spread doesn't show this error, and how it's shared among the steps is unknown."], "members": [{"member": "Mo(111)", "rev-vdW-DF2": 0.41, "r²SCAN+rVV10": 0.38, "optB88-vdW": 0.35, "RPBE": 0.29}, {"member": "Mo(321)", "rev-vdW-DF2": 0.84, "r²SCAN+rVV10": 0.78, "optB88-vdW": 0.75, "RPBE": 1.14}], "agreement": {"margin": 0.05, "all methods but RPBE": {"on_each_member's_sign": {"agree": 2, "disagree": 0}, "on_each_pair's_order": {"agree": 1, "disagree": 0}}, "all methods": {"on_each_member's_sign": {"agree": 2, "disagree": 0}, "on_each_pair's_order": {"agree": 1, "disagree": 0}}, "r²SCAN+rVV10 against rev-vdW-DF2": {"on_each_member's_sign": {"agree": 2, "disagree": 0}, "on_each_pair's_order": {"agree": 1, "disagree": 0}, "mean_difference": -0.045, "mean_absolute_difference_as_percent_of_the_mean_size": 7.2, "mean_absolute_difference_in_changes_between_members_as_percent_of_their_mean_size": 7.0}, "optB88-vdW against rev-vdW-DF2": {"on_each_member's_sign": {"agree": 2, "disagree": 0}, "on_each_pair's_order": {"agree": 1, "disagree": 0}, "mean_difference": -0.075, "mean_absolute_difference_as_percent_of_the_mean_size": 12.0, "mean_absolute_difference_in_changes_between_members_as_percent_of_their_mean_size": 7.0}, "RPBE against rev-vdW-DF2": {"on_each_member's_sign": {"agree": 2, "disagree": 0}, "on_each_pair's_order": {"agree": 1, "disagree": 0}, "mean_difference": 0.09, "mean_absolute_difference_as_percent_of_the_mean_size": 33.6, "mean_absolute_difference_in_changes_between_members_as_percent_of_their_mean_size": 97.7}}}]}